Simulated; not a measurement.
{"formula": "Hf2VPd", "space_group": "P4/mmm", "property": "Bader charges", "method": {"name": "r²SCAN, with Bader's analysis of the density", "program": "our DFT code", "known_error": "In our tests on over 100 crystals, our DFT code's and VASP's mean charges of an element differed by 0.01 e in the median, and by about 0.3 e at most, in perchlorates, where our DFT code's match a calculation with all the electrons."}, "notes": ["A Bader charge is not an oxidation state: in a salt it's usually smaller, and in an alloy it also counts how the atoms share the space.", "Our own script averages the atoms' charges, and gives any maximum of the density on a bond between two like atoms of a non-metal or metalloid to those atoms.", "Electrons between the atoms, as in an electride, count as an atom's unless the density has a maximum there.", "The values leave out spin–orbit coupling.", "The remaining notes are on the crystal's structure and ground state.", "A non-collinear magnetic order, of which none was calculated, may be lower.", "r²SCAN can give a metal moments that are too large, or that the real one lacks, and can choose the wrong order."], "caution": "The crystal's structure or ground state is in some doubt; see the notes after the results.", "values": {"mean_charges_e": {"Hf": 0.96, "V": -0.33, "Pd": -1.59}, "mean_basin_volumes_Å3": {"Hf": 16.5, "V": 16.6, "Pd": 22.4}}, "structure": {"cell": {"a": 3.318, "c": 6.542}, "sites": [["Hf", "2g", 0, 0, 0.246], ["V", "1c", 0.5, 0.5, 0], ["Pd", "1d", 0.5, 0.5, 0.5]], "relaxed_in": "r²SCAN", "starting_structure": "a calculated one from the Alexandria database"}, "ground_state": {"method": "r²SCAN", "program": "our DFT code", "energy_above_hull_meV_per_atom": 12, "magnetic_order": "antiferromagnetic"}, "notes_on_the_results": {"notes": ["The remaining notes are on the crystal's structure and ground state.", "In its magnetic order, a distortion strains the crystal by up to 0.3% and shifts atoms by up to 0.04 Å, which is averaged out in the structure that is given."]}, "run_times": {"this_property": ["Our DFT code, r²SCAN single point with Bader charges (16 atoms, 864 k-points, spin-polarised): 2.4 min on 16 vCPUs (AMD EPYC)."]}}